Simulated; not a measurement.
{"formula": "SrLaMg2Ni", "space_group": "P4/mmm", "property": "plasma frequency and Fermi velocity", "method": {"name": "r²SCAN", "program": "The DFT code and BoltzTraP2 26.3.1", "known_error": "In our tests on 28 metals, its plasma frequencies missed the measured ones by 13% in the median and were mostly too high, most of all in the magnets Fe and FeSn, at 1.7 and 2.6 times the measured."}, "notes": ["BoltzTraP2 interpolated the bands from 900 irreducible k-points. The sums over the Fermi surface are at 300 K, without spin–orbit coupling. The plasma frequency is Drude's, unscreened. All electrons are taken to have one mean free path λ, which isn't calculated. Correlations that make electrons heavier are left out."], "values": {"plasma_frequency_eV": 3.3, "rms_fermi_velocity_1e5_m_per_s": 4.89, "resistivity_times_mean_free_path_1e-16_ohm_m2": 23.4, "lowest_plasma_frequency_eV": 2.87, "highest_plasma_frequency_eV": 4.03, "resistivity_times_mean_free_path_along_best_axis_1e-16_ohm_m2": 16.0, "resistivity_times_mean_free_path_along_worst_axis_1e-16_ohm_m2": 30.4}, "structure": {"cell": {"a": 5.292, "c": 5.077}, "sites": [["Sr", "1a", 0, 0, 0], ["La", "1c", 0.5, 0.5, 0], ["Mg", "2e", 0, 0.5, 0.5], ["Ni", "1d", 0.5, 0.5, 0.5]], "relaxed_in": "r²SCAN", "starting_structure": "a calculated one from the Alexandria database"}, "ground_state": {"method": "r²SCAN", "program": "dft", "energy_above_hull_meV_per_atom": 44, "magnetic_order": "none"}, "notes_on_the_results": {"notes": ["The plasma frequency is 2.87 eV in the ab plane and 4.03 along c, with a root mean square of 3.30. On their own k-mesh, these sums have 0.50 states per eV and atom at the Fermi level.", "The resistivity times λ is 30.4 × 10⁻¹⁶ Ω m² in the ab plane and 16.0 along c, with a harmonic mean of 23.4."]}, "run_times": {"this_property": ["r²SCAN single point with band energies, 2 runs (5 atoms, 320 k-points): 14 s (bands at 63 k-points) and 14 s (bands at 150 k-points) on 4 vCPUs (AMD EPYC).", "r²SCAN single point with band energies, 5 runs (5 atoms, 320 k-points): from 7 s (bands at 360 k-points) to 15 s (bands at 900 k-points) on 16 vCPUs (AMD EPYC), summing to 45 s.", "BoltzTraP2, band interpolation and Boltzmann transport, 4 runs (5 atoms, 5 bands): from 3 s (63 irreducible k-points) to 7 s (900 irreducible k-points) on 4 vCPUs (Intel Xeon), summing to 16 s.", "Together these used 15 vCPU-minutes."]}}